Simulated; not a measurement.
{"material": "amorphous Ge₂₇Se₄₈S₂₅", "family": "selector and phase-change alloys", "design": {"base": "Se", "second": "Ge", "second_percent": 27, "third": "S", "third_percent": 25, "fourth": null, "fourth_percent": 0}, "nominal_atomic_percent": {"Ge": 27.0, "S": 25.0, "Se": 48.0}, "method": "One cell of this glass, which learned potentials quenched from the melt and DFT then relaxed. One cell's values scatter about the glass's. The melts were cooled under a load, which was chosen to bring six trial glasses near their measured densities. So fast a quench leaves more disorder than a real glass has, and the composition may really crystallise or unmix. VASP then calculated the cells in r²SCAN+rVV10 at one k-point, without spin. A cell counts as relaxed if no force is over 0.15 eV/Å. A learned potential proposes how the ions follow a strain or a field, and directions in which it slides are pinned. That can leave one cell's modulus a fifth too high. The moduli are Voigt's averages, an upper bound. Neighbours are counted within 0.4 Å of the sum of their covalent radii but not across four-membered rings, and their means are over the atoms. The mean bond length averages each kind of bond's median. The formation energy is from the elements' crystals and molecules, whose runs had their own cutoff and k-meshes, with no correction. The electrons' responses are plain r²SCAN's. The spectrum is of independent electrons on a finer mesh, with the empty bands raised by HSE06's shift. Tauc's line is fitted where α is 100,000 to 400,000 per cm. The index is at 1550 nm, from that spectrum alone. The index leaves out the defects' absorption, below the Tauc gap or under 0.25 eV in r²SCAN. A nearly gapless cell's index can be a fifth from the others'.", "check_against_measurements": {"summary": "Against measurements on chalcogenide films and glasses, this method's mean error, and its root-mean-square error in a change, were: density 3% low and 4% (32 cases, and 1 with no value); Young's modulus 14% low and 20% (32 cases); index 7% high and 11% (18 cases); dielectric constant κ 4% high and 24% (8 cases, and 2 with no value); Tauc gap 22% low and 29% (27 cases). Over amorphous materials of all sorts, they were 1% high and 2% for 50 bond lengths, and 1% high and 13% for 53 coordination numbers. Between like materials the Tauc gap did no better than predicting no change. There were too few cases to judge dielectric constant κ. No formation energy or thermal conductivity was compared.", "properties": {"density": {"bar": "met", "least_change_taken_as_resolved": "10%"}, "Young's modulus": {"bar": "missed, with an error in a change of 20%, against a bar of 13% and 44% for predicting no change", "least_change_taken_as_resolved": "22%"}, "refractive index": {"bar": "missed, with an error in a change of 11%, against a bar of 3.5% and 22% for predicting no change", "least_change_taken_as_resolved": "13%"}, "mean bond length": {"bar": "missed, with an error in a change of 2.7% among films, against a bar of 2% and 22% for predicting no change", "least_change_taken_as_resolved": "4%"}, "mean coordination number": {"bar": "missed, with an error in a change of 13% (15% among films), against a bar of 10% and 69% for predicting no change", "least_change_taken_as_resolved": "17%"}}, "failed": {"Tauc gap, between like materials": "an error in a change of 29%, against a bar of 9% and 24% for predicting no change"}}, "atoms_in_the_cell": {"Ge": 27, "S": 25, "Se": 48}, "density_g_per_cm3": 3.58, "youngs_modulus_gpa": 11.531, "mean_coordination": 2.54, "mean_bond_length_angstrom": 2.32, "formation_energy_ev_per_atom": -0.176, "static_dielectric_constant": 6.935, "refractive_index": 2.276, "tauc_gap_ev": 1.988, "bulk_modulus_gpa": 7.611, "shear_modulus_gpa": 4.622, "electronic_dielectric_constant": 5.096, "hse06_gap_between_levels_at_gamma_ev": 1.905, "failures": [], "structure_from_the_learned_potential": {"cubic_cell_side_angstrom": 14.523, "positions_angstrom": {"Ge": [[0.229, 2.498, 12.815], [4.754, 5.971, 8.582], [8.927, 12.611, 14.367], [14.503, 7.302, 6.912], [4.985, 6.034, 11.514], [6.316, 2.731, 5.397], [8.137, 7.363, 2.489], [8.816, 6.425, 12.448], [12.155, 14.392, 5.155], [7.812, 1.01, 9.11], [8.367, 13.58, 11.715], [9.791, 4.549, 1.167], [3.162, 13.924, 2.796], [1.094, 12.832, 9.975], [11.882, 8.246, 7.794], [2.778, 8.575, 13.982], [9.491, 1.772, 6.262], [0.204, 12.309, 6.584], [9.644, 8.68, 5.529], [5.831, 5.213, 3.86], [9.273, 10.541, 2.542], [10.832, 2.488, 3.015], [3.762, 11.075, 1.062], [2.802, 6.161, 5.58], [11.797, 7.938, 12.939], [6.36, 12.334, 2.94], [14.246, 9.547, 13.177]], "S": [[13.289, 9.036, 6.202], [10.471, 6.951, 6.65], [7.875, 1.248, 4.83], [3.45, 13.246, 0.685], [10.147, 6.063, 10.663], [1.165, 5.425, 4.277], [8.258, 11.924, 4.026], [9.686, 8.224, 13.446], [8.584, 11.5, 12.426], [8.815, 2.772, 8.145], [2.013, 1.303, 2.788], [11.88, 3.7, 1.447], [12.591, 9.679, 11.715], [6.434, 0.022, 7.664], [8.763, 2.957, 2.337], [6.737, 5.739, 1.892], [6.212, 14.126, 11.649], [12.766, 1.518, 10.534], [5.639, 4.503, 10.037], [2.095, 7.92, 6.767], [7.164, 4.8, 5.614], [1.381, 8.354, 12.267], [4.93, 3.19, 3.697], [10.17, 6.496, 2.194], [9.266, 13.951, 9.729]], "Se": [[5.165, 14.096, 4.05], [13.386, 3.432, 9.67], [5.143, 1.775, 7.28], [2.041, 11.327, 5.43], [11.547, 0.239, 2.892], [1.519, 0.425, 12.695], [7.549, 8.043, 4.695], [0.753, 3.508, 0.394], [4.356, 7.051, 4.09], [6.725, 7.529, 12.132], [8.707, 4.348, 13.592], [14.396, 13.395, 12.055], [13.182, 8.229, 0.315], [0.619, 11.618, 13.905], [13.481, 7.002, 9.025], [3.504, 4.538, 7.143], [14.072, 11.569, 8.724], [4.581, 10.102, 13.607], [10.549, 9.812, 8.934], [6.719, 12.986, 0.692], [10.402, 14.177, 6.696], [10.974, 9.364, 3.667], [9.45, 10.577, 6.975], [12.437, 2.041, 12.675], [1.072, 0.161, 6.643], [3.593, 6.561, 0.421], [1.676, 9.83, 1.247], [11.108, 3.266, 5.286], [2.758, 2.509, 1.041], [13.679, 1.527, 5.988], [4.788, 10.532, 3.095], [6.185, 9.306, 8.964], [4.705, 10.591, 7.546], [6.611, 1.696, 11.049], [3.027, 11.722, 10.764], [3.449, 7.206, 10.109], [10.695, 11.702, 1.065], [4.56, 12.325, 9.059], [0.836, 3.887, 10.949], [1.508, 0.469, 8.968], [12.866, 12.144, 5.144], [14.188, 5.185, 5.892], [6.522, 7.395, 7.744], [1.354, 12.558, 3.544], [7.697, 9.328, 1.248], [11.952, 5.795, 11.932], [3.668, 4.985, 13.213], [9.493, 0.192, 13.453]]}}, "structure_relaxed_by_dft": {"cubic_cell_side_angstrom": 14.486, "positions_angstrom": {"Ge": [[14.42, 1.978, 13.414], [4.591, 6.186, 8.135], [8.651, 12.818, 14.208], [0.042, 7.624, 6.571], [5.003, 5.999, 11.141], [6.296, 2.747, 5.101], [8.374, 7.538, 2.349], [8.774, 6.456, 12.168], [12.264, 0.311, 5.13], [7.443, 1.209, 8.864], [7.898, 13.839, 11.551], [9.898, 4.689, 1.014], [3.073, 13.453, 3.264], [1.091, 12.87, 10.162], [12.045, 8.455, 7.806], [2.924, 8.01, 14.29], [9.43, 1.971, 6.163], [0.283, 13.2, 6.841], [9.898, 8.885, 5.383], [5.961, 5.243, 3.548], [9.455, 10.773, 2.369], [10.773, 2.678, 2.984], [3.772, 10.485, 1.577], [2.741, 6.253, 5.147], [11.857, 7.785, 12.617], [6.399, 12.247, 2.996], [14.426, 9.199, 13.151]], "S": [[13.391, 9.54, 6.362], [10.764, 7.165, 6.467], [7.927, 1.284, 4.653], [3.25, 12.635, 1.183], [10.024, 6.006, 10.328], [1.071, 5.649, 3.819], [8.433, 12.087, 3.902], [9.736, 8.304, 12.984], [8.266, 11.752, 12.247], [8.468, 2.98, 7.919], [1.961, 0.922, 3.102], [11.957, 3.795, 1.429], [12.945, 9.424, 11.495], [6.172, 0.092, 7.414], [8.755, 3.16, 2.169], [6.918, 6.003, 1.66], [5.73, 14.293, 11.28], [12.522, 0.714, 11.262], [5.988, 4.942, 9.415], [2.167, 8.13, 6.244], [7.119, 4.828, 5.406], [1.598, 7.815, 12.516], [5.096, 3.217, 3.251], [10.386, 6.643, 1.987], [8.951, 14.226, 9.625]], "Se": [[5.208, 13.93, 4.19], [13.111, 2.487, 10.127], [4.923, 1.816, 6.852], [2.226, 11.821, 6.544], [11.362, 0.419, 2.933], [1.226, 14.456, 13.678], [7.835, 8.062, 4.586], [0.929, 3.243, 0.698], [4.364, 6.984, 3.617], [6.596, 7.435, 12.191], [8.865, 4.416, 13.396], [14.248, 12.906, 12.443], [13.076, 7.924, 0.161], [0.684, 11.272, 14.0], [13.69, 7.008, 8.729], [3.362, 4.647, 6.759], [13.569, 12.822, 8.83], [4.637, 9.661, 14.028], [10.47, 9.826, 8.917], [6.46, 12.791, 0.68], [10.583, 0.04, 6.792], [11.191, 9.647, 3.514], [9.82, 10.782, 6.866], [12.088, 1.503, 13.305], [1.194, 0.838, 6.297], [3.891, 5.842, 0.2], [1.866, 9.024, 1.721], [10.921, 3.586, 5.199], [2.656, 1.72, 1.072], [13.707, 2.08, 5.826], [5.228, 10.223, 3.411], [6.533, 9.163, 8.727], [5.347, 11.161, 9.007], [6.075, 1.918, 10.687], [1.787, 10.574, 9.997], [3.348, 7.166, 9.875], [10.624, 12.083, 0.777], [3.949, 10.827, 10.861], [0.416, 3.303, 11.485], [2.545, 0.013, 9.883], [13.227, 12.683, 5.1], [13.932, 5.674, 5.315], [5.66, 7.942, 6.929], [1.886, 11.646, 4.249], [7.941, 9.485, 1.086], [11.85, 5.639, 11.518], [3.653, 4.699, 12.669], [8.859, 0.545, 13.376]]}}, "run_times": ["melt and quench on a learned NEP in LAMMPS, and an anneal on PET-MAD-S 1.6, 6 runs (100 atoms): 729 to 767 s each on 4 vCPUs (Intel Xeon).", "r²SCAN+rVV10 relaxation in VASP, 6 runs (100 atoms): 527 to 2,595 s each on 16 vCPUs (AMD EPYC, Intel Xeon).", "r²SCAN response to a field in VASP, 4 runs (100 atoms): 2,107 to 4,381 s each on 16 vCPUs (AMD EPYC, Intel Xeon).", "r²SCAN+rVV10 force constants in VASP, 4 runs (100 atoms): 583 to 1,282 s each on 16 vCPUs (AMD EPYC, Intel Xeon).", "r²SCAN+rVV10 elastic constants in VASP, 6 runs (100 atoms): 1,134 to 1,861 s each on 16 vCPUs (AMD EPYC).", "HSE06 levels in VASP, 4 runs (100 atoms): 158 to 220 s each on 16 vCPUs (AMD EPYC, Intel Xeon).", "r²SCAN optical spectrum in VASP, 4 runs (100 atoms): 416 to 728 s each on 16 vCPUs (AMD EPYC, Intel Xeon)."]}